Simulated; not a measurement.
{"formula": "CrTeSe", "space_group": "P2_1/m", "property": "band gap", "method": {"name": "HSE06, without phonons or spin–orbit coupling", "program": "dft", "known_error": "In our tests HSE06 left no gap in two magnets that are measured to have one of about 1 eV or more."}, "notes": ["The calculation keeps the crystal's symmetry, so it could miss a gap that needs orbitals or charges to order, or atoms to pair.", "The remaining notes are on the crystal's structure and ground state.", "Without a U, r²SCAN+rVV10 can turn an insulating sulfide or selenide with moments into a metal, as r²SCAN did GaV₄S₈ in our tests, though most such metals had no gap in HSE06 either.", "r²SCAN+rVV10 can give a metal moments that are too large, or that the real one lacks, and can choose the wrong order.", "r²SCAN's large moments on Cr made several metals' volumes over 5% too large in our tests."], "caution": "The crystal's structure or ground state is in some doubt; see the notes after the results.", "structure": {"cell": {"a": 6.482, "b": 3.641, "c": 5.901, "beta": 89.52}, "sites": [["Cr", "2e", 0.2184, 0.25, 0.0087], ["Te", "2e", 0.5717, 0.25, 0.2497], ["Se", "2e", 0.9201, 0.25, 0.7508]], "relaxed_in": "r²SCAN+rVV10", "starting_structure": "a calculated one from the Alexandria database"}, "values": {"band_gap_eV": 0.0}, "ground_state": {"method": "r²SCAN+rVV10", "program": "dft", "energy_above_hull_meV_per_atom": 68, "band_gap_eV": 0.0, "band_gap_with_spin_orbit_eV": 0.0, "magnetic_order": "ferromagnetic"}, "notes_on_the_results": {"notes": ["Neither spin has a gap at the Fermi level in HSE06.", "The remaining notes are on the crystal's structure and ground state.", "The crystal's relaxation moved far from the starting structure."]}, "run_times": {"this_property": ["HSE06 single point with band energies, 2 runs (6 atoms, 108 k-points, bands at 10 k-points, spin-polarised): 49 to 50 s each on 16 vCPUs (AMD EPYC).", "PBEsol+U single point, 6 runs (6 atoms, 18 k-points, spin-polarised): 7 to 11 s each on 4 vCPUs (AMD EPYC), summing to 53 s.", "PBEsol+U search for the lowest filling of the orbitals (6 atoms, 18 k-points, spin-polarised, light settings): 5 s on 4 vCPUs (AMD EPYC).", "Together these used 30 vCPU-minutes."]}}